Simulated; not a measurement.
{"reaction": "[Hf(NH2)4]2 → 2 Hf(NH2)4", "what": "Splitting the dimer of tetraamidohafnium, in the gas", "ligands": {"NH2": "amido"}, "about": "Each species is calculated as one uncharged molecule in vacuum, in its lowest form found, whatever its form in a real solid, liquid or vapour. Molecules are chosen to fill series, and some have never been made.", "series": ["Splitting the dimer of M(NH2)4, in the gas", "Splitting the dimer of HfZ4, in the gas"], "method": {"program": "The DFT code, in Gaussian basis sets, with all electrons and scalar relativity (X2C).", "structures": "Shapes, conformers and spins were searched with the learned potential OrbMol-v2. The lowest few of each spin were then relaxed in PBE0-D3(BJ), which also gave the harmonic vibrations. That used x2c-TZVPPall on C and H, and the energies' basis on other atoms.", "energies": "Single points on those structures, each with a search for lower electronic states, in x2c-TZVPPall (quadruple zeta from K on) with added diffuse functions, and with no counterpoise correction. Open shells are unrestricted, and so is a singlet where that lowers it. Each species has the spin that is lowest in ωB97M-V, which is the main method. ωB97M(2) is a double hybrid.", "CCSD(T)": "On restricted Hartree–Fock orbitals, in x2c-TZVPPall, plus MP2's change on going to x2c-QZVPPall with added diffuse functions. Hf to Hg instead have cc-pwCVTZ-PP and cc-pwCVQZ-PP, with core potentials. The valence is correlated, with any shells just under it, and the rest is frozen. It isn't extrapolated to a complete basis.", "thermal_terms": "An ideal gas at 1 bar, of rigid rotors with PBE0-D3(BJ)'s unscaled harmonic vibrations. The entropy of modes under about 100 cm⁻¹ is damped by Grimme's formula. Only one conformer counts, so entropies and free energies of floppy molecules are rough. All the methods share these terms, and the spin–orbit shift.", "charges_and_bond_orders": "Intrinsic charges and spin populations come from the DFT code's own form of intrinsic atomic orbitals, and bond orders are Wiberg–Mayer indices in similar orbitals.", "spin_orbit_coupling": "Its shift is that of self-consistent two-component PBE0, in a triple-zeta basis with spin–orbit core potentials on heavy atoms. A light degenerate radical has its first-order lowering instead, and a free F, Cl or Br atom has its hydride's shift plus that lowering (an atom's from the DFT code's built-in PBE atom)."}, "check_against_measurements": "This reaction counts as unchecked, as the check had too few cases like it. On 20 measured enthalpies of splitting dimers (halides of Li, Na, K, Al, Ga, In, Sn and Fe, and Al2Me6), ωB97M-V is off by a mean of 5 kJ/mol (3.1%), and passes the marks that were set beforehand.", "check_of_the_search": "Of 139 random reactions that were searched again, with 2.5 times the effort and other random starts, 0 of 263 species and 2 of 32 saddles came out over 4 kJ/mol lower. The largest fall in a barrier was 41 kJ/mol (13%). The reaction enthalpies moved by a mean of 0.1 kJ/mol (0.04%). That leaves out 1 whose repeat hadn't ended.", "products_less_reactants": {"enthalpy_at_298_K_kJ_per_mol": {"ωB97M-V": 163.8, "PBE0-D3(BJ)": 149.6, "r²SCAN-D4": 149.0, "ωB97M(2)": 176.0, "CCSD(T)": 175.2}, "agreement": "The 5 values agree on its sign. They span 27 kJ/mol, or 17% of ωB97M-V's.", "its_parts_kJ_per_mol": {"ωB97M-V electronic energy": 177.3, "spin–orbit shift": -0.8, "PBE0-D3(BJ) zero-point energy": -18.7, "heating to 298 K": 6.1}, "PBE0-D3(BJ)_entropy_at_298_K_J_per_mol_K": 223, "ωB97M-V_Gibbs_energy_at_1_bar_kJ_per_mol": {"298 K": 97, "500 K": 50, "700 K": 4}, "D3(BJ)_dispersion's_part_of_PBE0's_value_kJ_per_mol": 27.4}, "ceilings_on_the_rate": {"method": "A rough ceiling, as no path was searched: the equilibrium constant, times the rate at which the two products would rejoin if every collision of hard spheres 5 Å across did so, and at most kT/h. A barrier to rejoining, a change of spin or the need to line up makes the real rate lower, perhaps by powers of ten. It's the forward rate alone, in the high-pressure limit, so a small molecule at a reactor's pressure can be far slower, and a surface far faster. The rates aren't checked against measurements, and an error of 10 kJ/mol changes one 8-fold at 300 °C. The methods share their entropies, whose error can be tenfold too, and isn't in the spread.", "200 °C": {"log10_of_the_rate_per_s": {"ωB97M-V": 3.0, "PBE0-D3(BJ)": 4.6, "r²SCAN-D4": 4.6, "ωB97M(2)": 1.6, "CCSD(T)": 1.7}, "spread_across_methods_in_powers_of_ten": 3.0, "in_ωB97M-V": {"set_by": "the products' parting", "ΔH_kJ_per_mol": 164, "log10_of_the_prefactor_of_exp(−ΔH/RT)_per_s": 21.1}}, "300 °C": {"log10_of_the_rate_per_s": {"ωB97M-V": 6.2, "PBE0-D3(BJ)": 7.5, "r²SCAN-D4": 7.5, "ωB97M(2)": 5.0, "CCSD(T)": 5.1}, "spread_across_methods_in_powers_of_ten": 2.5, "in_ωB97M-V": {"set_by": "the products' parting", "ΔH_kJ_per_mol": 163, "log10_of_the_prefactor_of_exp(−ΔH/RT)_per_s": 21.0}}, "400 °C": {"log10_of_the_rate_per_s": {"ωB97M-V": 8.4, "PBE0-D3(BJ)": 9.5, "r²SCAN-D4": 9.5, "ωB97M(2)": 7.4, "CCSD(T)": 7.5}, "spread_across_methods_in_powers_of_ten": 2.1, "in_ωB97M-V": {"set_by": "the products' parting", "ΔH_kJ_per_mol": 162, "log10_of_the_prefactor_of_exp(−ΔH/RT)_per_s": 21.0}}}, "species": [{"species": "[Hf(NH2)4]2", "name": "tetraamidohafnium dimer", "formula": "H16Hf2N8", "spin": "singlet", "starts_relaxed": {"by the learned potential": 88, "by DFT, until clearly higher": 5}, "in_PBE0-D3(BJ)": {"bonds_to_the_centre": [{"ligand": "NH2", "count": 3, "distances_Å": {"Hf–N": 2.045}, "bond_order": 0.99, "relaxed_force_constant_N_per_m": 298, "ligand's_intrinsic_charge_e": -0.38}, {"ligand": "NH2", "count": 1, "binds": "bridging", "distances_Å": {"Hf–N": [2.109, 2.483]}, "sum_of_those_bonds'_orders": 1.08, "ligand's_intrinsic_charge_e": -0.32}, {"ligand": "NH2", "count": 1, "binds": "bridging", "distances_Å": {"Hf–N": [2.142, 2.416]}, "sum_of_those_bonds'_orders": 1.04, "ligand's_intrinsic_charge_e": -0.33}, {"ligand": "NH2", "count": 2, "distances_Å": {"Hf–N": 2.056}, "bond_order": 0.98, "relaxed_force_constant_N_per_m": 286, "ligand's_intrinsic_charge_e": -0.38}, {"ligand": "NH2", "count": 1, "binds": "bridging", "distances_Å": {"Hf–N": [2.277, 2.307]}, "sum_of_those_bonds'_orders": 0.92, "ligand's_intrinsic_charge_e": -0.39}], "angles_degrees": {"N–Hf–N": [73, 75, 90, 93, 95, 101, 102, 126, 133, 167]}, "distance_between_the_centres_Å": 3.207, "bond_order_between_the_centres": 0.05, "centre's_charge_e": {"intrinsic": 1.51, "Bader": 2.58}, "dipole_moment_D": 1.82, "highest_filled_level_eV": -6.39, "orbital_gap_eV": 5.77, "zero_point_energy_kJ_per_mol": 532.5, "entropy_at_298_K_J_per_mol_K": 594, "strongest_harmonic_infrared_bands_[cm⁻¹,km/mol]": [[499, 185], [572, 168], [629, 261], [698, 260], [1540, 204]], "atoms_Å": "Hf 0.000 0.000 0.000; N -1.403 -0.238 -1.469; H -1.251 -0.115 -2.458; H -2.383 -0.437 -1.320; N 1.706 -1.207 0.282; H 2.174 -1.716 -0.458; H 1.785 -1.759 1.125; N 0.955 1.721 0.846; H 0.924 2.625 0.391; H 0.867 1.888 1.841; N -1.089 -0.431 1.689; H -0.968 -0.084 2.631; H -1.878 -1.065 1.710; Hf 3.091 0.848 0.129; N 1.505 0.734 -1.544; H 1.753 0.096 -2.291; H 1.357 1.634 -1.984; N 3.771 0.179 1.951; H 3.620 -0.700 2.420; H 4.368 0.748 2.536; N 4.448 0.052 -1.191; H 4.437 0.100 -2.199; H 5.302 -0.406 -0.905; N 3.665 2.819 0.143; H 4.493 3.148 -0.334; H 3.273 3.591 0.661"}}, {"species": "Hf(NH2)4", "name": "tetraamidohafnium", "formula": "H8HfN4", "spin": "singlet", "starts_relaxed": {"by the learned potential": 32, "by DFT, until clearly higher": 2}, "in_PBE0-D3(BJ)": {"bonds_to_the_centre": [{"ligand": "NH2", "count": 4, "distances_Å": {"Hf–N": 2.033}, "bond_order": 1.03, "relaxed_force_constant_N_per_m": 305, "ligand's_intrinsic_charge_e": -0.37}], "angles_degrees": {"N–Hf–N": [108, 109, 110]}, "centre's_charge_e": {"intrinsic": 1.49, "Bader": 2.53}, "dipole_moment_D": 0.01, "highest_filled_level_eV": -6.82, "orbital_gap_eV": 6.36, "zero_point_energy_kJ_per_mol": 256.9, "entropy_at_298_K_J_per_mol_K": 409, "strongest_harmonic_infrared_bands_[cm⁻¹,km/mol]": [[435, 346], [449, 139], [614, 524], [1542, 185], [3572, 104]], "atoms_Å": "Hf 0.000 0.000 0.000; N 1.074 0.993 -1.412; H 1.352 0.603 -2.301; H 1.470 1.918 -1.334; N 0.676 -1.914 0.099; H 1.650 -2.177 0.053; H 0.122 -2.757 0.139; N 0.216 0.908 1.805; H -0.286 1.738 2.089; H 0.769 0.590 2.587; N -1.971 0.016 -0.492; H -2.725 -0.158 0.158; H -2.373 0.256 -1.387"}}], "notes_on_the_results": {"remarks": ["The dimer is bridged by 3 NH2."]}, "run_times": ["search over shapes, conformers and spins, with the learned potential OrbMol-v2, 2 runs (13 to 26 atoms): 74 to 678 s each on 4 vCPUs (AMD EPYC).", "PBE0-D3(BJ) relaxations and vibrations, in the DFT code (26 atoms): 1,860 s on 16 vCPUs (AMD EPYC).", "single points in four functionals, with PBE0's charges and bond orders, in the DFT code (26 atoms): 208 s on 16 vCPUs (AMD EPYC).", "PBE0-D3(BJ) relaxations and vibrations, in the DFT code (13 atoms): 282 s on 8 vCPUs (AMD EPYC).", "single points in four functionals, with PBE0's charges and bond orders, in the DFT code (13 atoms): 76 s on 8 vCPUs (AMD EPYC).", "PBE0 single points without and with spin–orbit coupling, in the DFT code (26 atoms): 19 s on 16 vCPUs (AMD EPYC).", "CCSD(T) in a triple-zeta basis, and MP2 in a quadruple-zeta one, in the DFT code (26 atoms): 69 s on one H200.", "PBE0 single points without and with spin–orbit coupling, in the DFT code (13 atoms): 12 s on 4 vCPUs (AMD EPYC).", "CCSD(T) in a triple-zeta basis, and MP2 in a quadruple-zeta one, in the DFT code (13 atoms): 92 s on 16 vCPUs (AMD EPYC)."]}